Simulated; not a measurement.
{"formula": "C6HCl6N", "space_group": "Pbcm", "property": "band gap", "method": {"name": "HSE06, without phonons or spin–orbit coupling, but for the values that name the coupling", "program": "dft", "known_error": "In our tests on crystals of molecules or rare-gas atoms, HSE06's gap was 2 to 4.6 eV narrower than our G₀W₀'s and 3.8 narrower than one measured band gap, though 0.3 above one edge of absorption."}, "notes": ["Coordinates of k are in the reciprocal axes of the conventional cell."], "structure": {"cell": {"a": 8.214, "b": 16.797, "c": 7.023}, "sites": [["C", "4d", 0.0735, 0.1381, 0.25], ["C", "4d", 0.0865, 0.0026, 0.25], ["C", "4d", 0.2427, 0.1452, 0.25], ["C", "4d", 0.2578, 0.0015, 0.25], ["C", "4d", 0.3333, 0.0756, 0.25], ["C", "4d", 0.3578, 0.9257, 0.25], ["H", "4d", 0.4645, 0.0798, 0.25], ["N", "4d", 0, 0.0685, 0.25], ["Cl", "4d", 0.0287, 0.4164, 0.25], ["Cl", "4d", 0.0477, 0.7214, 0.25], ["Cl", "4d", 0.3384, 0.2358, 0.25], ["Cl", "4d", 0.4283, 0.4447, 0.25], ["Cl", "8e", 0.3139, 0.6326, 0.5428]], "relaxed_in": "r²SCAN+rVV10", "starting_structure": "a measured one from the Crystallography Open Database"}, "values": {"band_gap_eV": 4.32, "gap_type": "direct", "valence_top_at": "zone-boundary point k = (0.5, 0, 0)", "conduction_bottom_at": "zone-boundary point k = (0.5, 0, 0)", "least_direct_gap_eV": 4.32, "band_gap_with_spin_orbit_eV": 4.32}, "ground_state": {"method": "r²SCAN+rVV10", "program": "dft", "energy_above_hull_meV_per_atom": 133, "band_gap_eV": 3.49, "magnetic_order": "none"}, "notes_on_the_results": {"notes": ["Spin–orbit coupling doesn't change the gap in r²SCAN on this structure, and so is taken not to change HSE06's.", "The remaining notes are on the crystal's structure and ground state.", "Its volume ends 6% smaller than in the measured structure from which it began. The calculation leaves out thermal and zero-point expansion."]}, "run_times": {"this_property": ["HSE06 single point with band energies (56 atoms, 8 k-points, bands at 4 k-points): 39 s on 32 vCPUs (Intel Xeon).", "r²SCAN single point (56 atoms, 12 k-points): 20 s on 4 vCPUs (Intel Xeon).", "r²SCAN single point (56 atoms, 48 k-points): 22 s on 16 vCPUs (Intel Xeon).", "r²SCAN single point with band energies, 3 runs (56 atoms, 12 k-points): from 20 s (bands at 7 k-points) to 35 s (bands at 13 k-points) on 16 vCPUs, summing to 85 s.", "r²SCAN+SOC single point with band energies (56 atoms, 12 k-points, with a search for the band edges over many further k-points): 58 s on 16 vCPUs (Intel Xeon).", "Together these used 66 vCPU-minutes.", "Of these, the runs added for a study of the band edges with spin–orbit coupling (methods run: r²SCAN, r²SCAN+SOC) used 45 vCPU-minutes.", "A calculation may also rest on runs that weren't added for it."]}}